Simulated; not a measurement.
{"material": "amorphous SiO₂/largely crystalline HfO₂ with an oxide layer of 75% P and 25% Dy", "family": "dipole layers between amorphous silica and largely crystalline hafnia", "design": {"dopant": "Dy", "codopant": "P", "share": 75}, "added_cations_1e14_per_cm2": {"Dy": 1.81, "P": 5.44}, "method": "Learned potentials made this structure. NEP89 quenched the two films, and PET-MAD relaxed them, and then, with every mass set to 25 u, melted the middle of the stack at 5000 K, held it at 3200 K for 4.5 ps, cooled it to 1400 K in 9 ps and then to 100 K, and relaxed it. r²SCAN in our DFT code at 500 eV (PAW, Γ point, dipole correction) then relaxed it for up to 12 steps, towards 0.12 eV/Å. Atoms tagged 0 stayed where the potentials put them, and those tagged 2 moved as one body. The undoped stacks' and crystalline oxides' values were calculated beforehand in our DFT code, with the same PAW files. A threshold shift is the vacuum step of a blank, which is the same stack with a layer of HfO₂, less this stack's. The learned potential is poor for open 4f shells, so it melted Y in place of Dy, and only the DFT relaxation tells the two apart. There Dy is trivalent, with its 4f electrons held in the core, so their levels are left out of the gap. In trials with P alone, no chain of bonds joined the silica to the hafnia in 3 of 16 cells. The shift of such a cell is that of two separate faces with the oxide between them, and not of a bonded gate stack.", "check_against_measurements": "This method missed its check: for six elements, differences between mean shifts were 0.32 V off, where 0.25 was allowed and predicting no change gives 0.44. That supports a large change's direction, and not its size. The other quantities are unchecked. Measured with Dy alone, in other stacks: about −0.25 V from a 1 nm cap, of which an unknown share reached the interface (Van Elshocht et al., Journal of Vacuum Science and Technology B 27, 209, 2009). No measured shift was compared for P.", "limits": "There is no silicon channel, gate metal or fixed charge, and the layer was put at the interface by hand. The potentials have no explicit long-range electrostatics. PET-MAD's energies favour large dipoles more than r²SCAN's do, so it probably exaggerates differences between layers. The slab's free faces can set its gap. The melt's height is fixed by an assumed volume for each oxide, which the added thickness mostly repeats.", "note": "This is one small glass. Its step scatters from glass to glass by 0.6 to 1.2 V, depending on the layer, so only the mean of many is a prediction. A state's shares are as our DFT code divides it among the atoms, and another division would give other shares.", "caution": "Some of these results are doubtful; see the notes after them.", "zero_of_the_shifts": "The blank only adds HfO₂ to HfO₂, which should shift nothing, yet its vacuum step lies 0.26 ± 0.05 V from that of the stack with no layer, for an unknown cause. So the zero of these shifts is unsure by about that much, and those from the blank were mostly more negative than the measured ones.", "threshold_shift_of_all_cells_V": {"mean": -0.463, "standard_error": 0.103, "cells": 126, "mean_from_the_stack_with_no_layer": -0.189}, "r2SCAN": {"vacuum_step_hafnia_less_silica_eV": -1.434, "slab_gap_eV": 4.424, "highest_filled_state_shares": {"O": 0.94, "Si": 0.03, "Hf": 0.02, "P": 0.0, "Dy": 0.01}, "lowest_empty_state_shares": {"O": 0.4, "Si": 0.0, "Hf": 0.6, "P": 0.0, "Dy": 0.0}, "threshold_shift_V": 0.016, "largest_force_left_eV_per_angstrom": 0.06, "dopants": {"Dy": {"effective_coordination_number": 5.71, "oxygen_bond_angstrom": 2.253, "share_of_its_oxygens_on_Si": 0.23, "share_of_its_oxygens_on_Hf": 0.31}, "P": {"effective_coordination_number": 3.88, "oxygen_bond_angstrom": 1.533, "share_of_its_oxygens_on_Si": 0.29, "share_of_its_oxygens_on_Hf": 0.42}}, "Si_O_Si_bridges": 43, "oxygens_on_one_Si": 10, "O_O_bonds": 0}, "structure_from_the_learned_potentials": {"cell_angstrom": [10.5, 10.5, 30.0], "elements": "O O O O O O Si O O O O O Si Si O O Si O O Si O O Si Si O O O Si O Si Si O O O O O Si O O O Si O O Si Si Si O Si Si Si Si Si O O Si Si O O O O O Si O O Si O O O O O O O Hf O Hf Hf O Hf Hf Hf O Hf O O O O O O O Hf Hf O Hf Hf O O O O Hf O O O Hf O O O O Hf O O O O O Hf O O O Hf Hf Hf O Hf O O O Hf Hf O O O O O O O O O O Hf Hf O O O Hf O O P Dy O P O O O P O O O O O P P O O Dy O O O O O O P", "tags": "11011101000011110100001111110101011001101010001011111001111110011000000121112121222212212121211121221121211211122111211112222122112212222121112211111111111111111111111111", "positions_angstrom": [[4.897, 2.418, 9.451], [3.458, 0.415, 10.61], [5.738, 10.232, 6.232], [8.0, 3.564, 15.642], [4.004, 4.064, 12.271], [6.267, 2.668, 11.61], [6.43, 6.566, 7.46], [4.752, 6.276, 11.295], [1.25, 0.537, 7.345], [0.655, 1.933, 5.224], [3.642, 8.702, 6.67], [6.142, 5.999, 8.982], [4.704, 2.001, 15.457], [5.232, 6.984, 9.952], [10.049, 1.365, 9.044], [4.783, 9.608, 12.297], [0.728, 7.141, 7.861], [2.273, 2.1, 9.261], [9.621, 7.134, 5.314], [8.644, 1.46, 8.199], [10.139, 5.967, 7.618], [3.02, 0.403, 5.552], [5.344, 3.315, 12.785], [0.948, 10.364, 13.7], [0.973, 8.755, 14.068], [0.181, 6.389, 13.943], [0.1, 7.691, 11.752], [3.522, 5.638, 12.174], [0.461, 9.756, 5.119], [7.552, 4.702, 14.542], [0.999, 1.764, 8.381], [6.303, 4.276, 13.628], [2.16, 6.698, 7.208], [0.982, 7.423, 9.41], [6.194, 0.376, 10.319], [4.944, 6.432, 6.745], [1.363, 0.512, 5.728], [7.609, 2.31, 9.2], [10.003, 0.109, 12.968], [7.773, 0.113, 7.973], [3.697, 1.343, 9.339], [8.379, 9.39, 5.802], [7.312, 6.156, 15.085], [7.14, 9.61, 6.859], [4.124, 10.233, 6.609], [3.674, 7.267, 7.381], [3.138, 1.631, 15.755], [10.28, 2.947, 6.209], [1.484, 7.361, 10.918], [10.326, 7.832, 13.321], [3.257, 9.89, 11.8], [6.316, 1.983, 10.133], [1.779, 0.29, 17.304], [0.056, 8.493, 7.265], [9.87, 8.713, 5.813], [6.114, 9.63, 11.334], [0.77, 4.11, 12.891], [2.303, 0.136, 12.892], [4.867, 2.171, 13.875], [2.19, 5.95, 11.248], [8.906, 8.444, 13.767], [9.252, 5.818, 6.262], [8.962, 2.128, 6.747], [6.099, 8.284, 10.434], [8.529, 9.998, 13.396], [9.746, 4.379, 5.618], [3.961, 7.389, 8.976], [6.796, 8.162, 7.523], [7.65, 5.815, 6.667], [4.055, 0.388, 8.103], [0.745, 3.134, 7.525], [2.516, 8.555, 11.304], [5.175, 6.622, 23.351], [6.82, 9.678, 19.255], [5.182, 0.365, 19.684], [9.54, 3.864, 16.849], [5.175, 2.738, 24.824], [7.027, 8.278, 20.728], [3.425, 4.034, 24.454], [1.703, 0.29, 19.397], [1.675, 2.739, 24.826], [6.926, 9.285, 24.452], [10.425, 0.255, 23.066], [6.925, 2.784, 22.87], [5.342, 8.325, 17.596], [5.178, 7.99, 24.822], [5.175, 10.43, 24.876], [1.76, 9.432, 20.909], [3.423, 2.783, 22.869], [8.659, 5.439, 19.55], [3.425, 9.284, 24.452], [8.727, 6.885, 21.213], [6.923, 4.034, 24.454], [10.418, 2.867, 20.652], [3.424, 1.457, 19.315], [8.739, 4.105, 21.107], [3.425, 0.256, 23.062], [5.092, 9.362, 21.013], [8.673, 6.62, 23.352], [10.429, 8.035, 22.866], [1.729, 6.925, 21.245], [8.551, 1.562, 21.083], [10.426, 9.282, 24.453], [1.657, 1.562, 21.183], [3.426, 5.507, 23.065], [8.957, 8.47, 17.661], [5.208, 1.596, 21.256], [1.675, 6.62, 23.35], [3.034, 4.932, 16.407], [9.754, 3.712, 18.869], [3.951, 4.104, 18.622], [8.676, 7.989, 24.823], [8.675, 10.431, 24.881], [6.915, 2.992, 20.797], [1.596, 3.989, 20.517], [5.01, 4.123, 20.95], [10.426, 2.782, 22.872], [8.44, 0.428, 19.269], [0.065, 8.107, 20.793], [3.263, 3.006, 20.701], [8.897, 9.359, 20.57], [5.176, 1.371, 23.351], [3.426, 8.034, 22.867], [1.675, 5.18, 24.877], [5.175, 5.18, 24.878], [5.298, 5.565, 19.554], [1.675, 1.37, 23.354], [8.676, 2.74, 24.827], [0.924, 0.798, 15.018], [6.995, 6.862, 19.277], [8.672, 5.18, 24.88], [6.924, 5.506, 23.064], [5.161, 6.849, 21.184], [6.929, 8.035, 22.866], [1.675, 7.989, 24.821], [6.928, 0.258, 23.064], [1.676, 10.43, 24.879], [3.376, 8.143, 20.832], [10.424, 4.034, 24.456], [3.53, 9.419, 18.889], [6.917, 4.377, 19.316], [6.755, 1.659, 19.241], [8.677, 1.372, 23.355], [10.423, 5.507, 23.066], [8.127, 0.711, 17.092], [4.258, 4.496, 17.151], [2.116, 6.606, 15.364], [3.026, 8.072, 16.725], [10.324, 7.889, 17.935], [0.898, 2.566, 16.743], [7.985, 0.526, 14.573], [0.157, 4.56, 15.325], [1.668, 1.371, 16.271], [3.674, 7.04, 19.003], [10.243, 6.829, 19.139], [0.618, 8.945, 18.781], [8.705, 5.539, 17.462], [5.328, 5.586, 17.341], [7.264, 0.188, 15.949], [10.38, 4.795, 13.816], [0.495, 7.285, 16.754], [7.005, 9.23, 15.875], [7.175, 7.239, 16.872], [10.4, 1.166, 19.296], [3.27, 6.291, 13.607], [4.957, 3.318, 16.392], [7.421, 9.856, 12.263], [8.871, 4.712, 13.486], [5.851, 0.944, 15.977], [3.903, 8.195, 17.922]]}, "structure_after_r2SCAN": {"cell_angstrom": [10.5, 10.5, 30.0], "elements": "O O O O O O Si O O O O O Si Si O O Si O O Si O O Si Si O O O Si O Si Si O O O O O Si O O O Si O O Si Si Si O Si Si Si Si Si O O Si Si O O O O O Si O O Si O O O O O O O Hf O Hf Hf O Hf Hf Hf O Hf O O O O O O O Hf Hf O Hf Hf O O O O Hf O O O Hf O O O O Hf O O O O O Hf O O O Hf Hf Hf O Hf O O O Hf Hf O O O O O O O O O O Hf Hf O O O Hf O O P Dy O P O O O P O O O O O P P O O Dy O O O O O O P", "tags": "11011101000011110100001111110101011001101010001011111001111110011000000121112121222212212121211121221121211211122111211112222122112212222121112211111111111111111111111111", "positions_angstrom": [[4.903, 2.313, 9.577], [3.452, 0.278, 10.63], [5.738, 10.232, 6.232], [8.285, 3.016, 15.692], [4.204, 3.939, 12.37], [6.398, 2.564, 11.659], [6.43, 6.566, 7.46], [4.83, 6.193, 11.301], [1.25, 0.537, 7.345], [0.655, 1.933, 5.224], [3.642, 8.702, 6.67], [6.142, 5.999, 8.982], [4.887, 1.476, 15.42], [5.231, 6.948, 9.953], [10.048, 1.361, 9.035], [4.889, 9.504, 12.301], [0.728, 7.141, 7.861], [2.271, 2.035, 9.293], [9.621, 7.134, 5.314], [8.644, 1.46, 8.199], [10.139, 5.967, 7.618], [3.02, 0.403, 5.552], [5.476, 3.087, 12.887], [1.077, 9.968, 13.782], [1.084, 8.361, 14.138], [0.256, 5.972, 13.97], [0.274, 7.382, 11.793], [3.642, 5.479, 12.182], [0.461, 9.756, 5.119], [7.827, 4.201, 14.646], [0.999, 1.764, 8.381], [6.469, 3.9, 13.845], [2.16, 6.698, 7.208], [1.03, 7.347, 9.419], [6.315, 0.301, 10.382], [4.944, 6.432, 6.745], [1.363, 0.512, 5.728], [7.603, 2.296, 9.195], [10.154, -0.248, 13.03], [7.773, 0.113, 7.973], [3.689, 1.264, 9.394], [8.379, 9.39, 5.802], [7.741, 5.663, 15.214], [7.14, 9.61, 6.859], [4.124, 10.233, 6.609], [3.674, 7.267, 7.381], [3.346, 1.067, 15.797], [10.28, 2.947, 6.209], [1.622, 7.165, 10.893], [10.47, 7.435, 13.354], [3.352, 9.711, 11.805], [6.365, 1.906, 10.177], [1.991, -0.241, 17.396], [0.056, 8.493, 7.265], [9.87, 8.713, 5.813], [6.224, 9.523, 11.348], [1.059, 3.758, 12.972], [2.41, -0.171, 12.977], [4.964, 1.84, 13.857], [2.333, 5.743, 11.195], [9.021, 8.041, 13.701], [9.252, 5.818, 6.262], [8.962, 2.128, 6.747], [6.13, 8.226, 10.399], [8.681, 9.604, 13.385], [9.746, 4.379, 5.618], [3.961, 7.389, 8.976], [6.796, 8.162, 7.523], [7.65, 5.815, 6.667], [4.055, 0.388, 8.103], [0.745, 3.134, 7.525], [2.657, 8.357, 11.289], [5.324, 5.758, 23.458], [6.978, 8.888, 19.391], [5.336, -0.43, 19.799], [9.794, 3.316, 16.922], [5.323, 1.874, 24.932], [7.203, 7.489, 20.854], [3.573, 3.17, 24.562], [1.865, -0.448, 19.49], [1.824, 1.874, 24.934], [7.075, 8.421, 24.559], [10.574, -0.609, 23.173], [7.073, 1.92, 22.977], [5.45, 7.727, 17.622], [5.326, 7.126, 24.929], [5.323, 9.566, 24.984], [1.926, 8.647, 21.021], [3.572, 1.919, 22.977], [8.818, 4.683, 19.66], [3.574, 8.42, 24.559], [8.877, 6.065, 21.328], [7.071, 3.17, 24.562], [10.553, 2.079, 20.736], [3.6, 0.718, 19.455], [8.9, 3.288, 21.206], [3.574, -0.608, 23.17], [5.244, 8.544, 21.124], [8.822, 5.756, 23.46], [10.577, 7.17, 22.973], [1.88, 6.121, 21.337], [8.697, 0.738, 21.17], [10.574, 8.418, 24.56], [1.789, 0.742, 21.291], [3.575, 4.643, 23.172], [9.106, 7.939, 17.862], [5.377, 0.764, 21.386], [1.823, 5.756, 23.457], [3.364, 4.391, 16.284], [9.953, 3.019, 18.947], [4.111, 3.488, 18.554], [8.824, 7.125, 24.93], [8.823, 9.567, 24.988], [7.072, 2.185, 20.897], [1.748, 3.182, 20.653], [5.139, 3.287, 20.972], [10.574, 1.918, 22.98], [8.591, -0.382, 19.322], [0.253, 7.357, 20.918], [3.402, 2.194, 20.868], [9.063, 8.56, 20.69], [5.325, 0.507, 23.459], [3.575, 7.169, 22.975], [1.823, 4.316, 24.985], [5.323, 4.316, 24.986], [5.462, 4.787, 19.621], [1.823, 0.506, 23.461], [8.825, 1.875, 24.934], [1.066, 0.328, 15.152], [7.139, 6.129, 19.375], [8.82, 4.316, 24.988], [7.072, 4.642, 23.172], [5.288, 5.998, 21.296], [7.077, 7.171, 22.974], [1.823, 7.124, 24.928], [7.076, -0.606, 23.171], [1.824, 9.565, 24.987], [3.534, 7.343, 20.944], [10.572, 3.17, 24.563], [3.658, 8.701, 19.008], [7.095, 3.62, 19.446], [6.898, 0.871, 19.348], [8.826, 0.507, 23.462], [10.571, 4.642, 23.174], [8.188, 0.087, 17.174], [4.513, 3.917, 17.124], [2.213, 6.021, 15.414], [3.092, 7.38, 16.874], [10.457, 7.258, 18.044], [1.192, 2.088, 16.853], [8.156, 0.004, 14.657], [0.375, 4.143, 15.387], [1.893, 0.853, 16.37], [3.896, 6.334, 19.079], [10.355, 6.176, 19.221], [0.841, 8.243, 18.864], [8.878, 4.903, 17.597], [5.605, 4.968, 17.398], [7.39, -0.409, 15.976], [10.582, 4.364, 13.864], [0.53, 6.674, 16.806], [7.16, 8.627, 15.904], [7.346, 6.671, 17.01], [10.542, 0.407, 19.368], [3.326, 6.117, 13.608], [5.228, 2.728, 16.404], [7.567, 9.605, 12.25], [9.093, 4.135, 13.524], [5.98, 0.341, 15.87], [4.039, 7.509, 18.013]]}, "notes_on_the_results": {"known_limit": "Where our DFT code holds a lanthanide's 4f shell in the core, it uses pslibrary's PAW files with an added f projector. That projector was set by agreement with VASP, so a repeat in VASP isn't wholly independent. "}, "run_times": ["melt and quench of 2 cells with the learned potential PET-MAD, 64 runs (170 atoms): 3,767 to 6,128 s each on 4 vCPUs (AMD EPYC).", "r²SCAN relaxation in our DFT code, 128 runs (170 atoms): 126 to 942 s each on 16 vCPUs (AMD EPYC, Intel Xeon).", "HSE06 single point in our DFT code, 4 runs (170 atoms): 458 to 932 s each on 16 vCPUs (AMD EPYC, Intel Xeon)."]}